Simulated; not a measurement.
{"formula": "Ba4Sb2O9", "space_group": "P6_3/m", "property": "band gap under pressure", "method": {"name": "r²SCAN, from cells of slightly less and more volume with the shape and atoms relaxed, at 0 K", "program": "dft", "known_error": "In our tests of r²SCAN on nine mostly stiff crystals without moments, the gap's dE/d ln V was on average 1.0 eV from the measured one and its dE/dP 7 meV per GPa, though a soft crystal's error per GPa can be many times that."}, "notes": ["The slopes leave out spin–orbit coupling, which can change them.", "The remaining notes are on the crystal's structure and ground state.", "The gap in r²SCAN is typically 20 to 30% too narrow, by our tests."], "values": {"gap_slope_with_pressure_meV_per_GPa": 76.0, "gap_slope_with_log_volume_eV": -6.01, "least_direct_gap_slope_with_log_volume_eV": -5.91, "hydrostatic_bulk_modulus_GPa": 79.1}, "structure": {"cell": {"a": 6.102, "c": 16.468}, "sites": [["Ba", "2a", 0, 0, 0.25], ["Ba", "2b", 0, 0, 0], ["Ba", "4f", "1/3", "2/3", 0.1258], ["Sb", "4f", "1/3", "2/3", 0.6613], ["O", "6h", 0.4785, 0.0497, 0.25], ["O", "12i", 0.1104, 0.3529, 0.6072]], "relaxed_in": "r²SCAN", "starting_structure": "a guess, made by putting other elements into another crystal's structure, and relaxing or resizing it with learned potentials"}, "ground_state": {"method": "r²SCAN", "program": "dft", "energy_above_hull_meV_per_atom": 0, "band_gap_eV": 3.95, "band_gap_with_spin_orbit_eV": 3.95, "magnetic_order": "none"}, "notes_on_the_results": {"notes": ["With 2% less and more volume (steps of 0.02 in ln V), and the shape and atoms relaxed, the pressure changes by +1.66 and −1.50 GPa, which is a bulk modulus of 79.1 GPa. Each 1% of volume changes a by 0.26% and c by 0.49%.", "The r²SCAN gap changes by +122 meV when squeezed and by −118 meV when stretched, so dE/d ln V is −6.01 eV and dE/dP is 76.0 meV per GPa.", "The least direct gap changes by +120 meV when squeezed and by −116 meV when stretched, so its dE/d ln V is −5.91 eV and its dE/dP is 74.7 meV per GPa."]}, "run_times": {"this_property": ["r²SCAN relaxation in a fixed cell, 7 runs (30 atoms, 108 k-points): from 18 s (4 steps) to 49 s (5 steps) on 16 vCPUs, summing to 3.3 min.", "r²SCAN single point with band energies, 3 runs (30 atoms, 32 k-points): from 11 s (bands at 25 k-points) to 14 s (bands at 24 k-points) on 16 vCPUs (AMD EPYC), summing to 38 s.", "Together these used 63 vCPU-minutes."]}}